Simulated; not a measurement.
{"formula": "Y2RuIr3Ga4", "space_group": "P-4m2", "property": "Mössbauer parameters", "of": {"nucleus": "99Ru"}, "method": {"name": "r²SCAN", "program": "dft", "known_error": "In our tests its isomer shifts missed 11 measured ones by 0.06 mm/s on average, of a range of 1.9."}, "notes": ["The parameters are for atoms at rest. Velocities are for the γ ray of 89.4 keV. The coupling is eQVzz, for the excited level's tabulated quadrupole moment Q of +231 mb (Stone, IAEA, INDC(NDS)-0833, 2021).", "The isomer shift is against Ru metal, from the density at the nucleus by a straight line that is fitted to the measured shifts of 11 sites. Four of those are complex ions, which we calculated in salts of our own choice. We haven't compared this nucleus's calculated couplings with measured ones.", "Spin–orbit coupling is left out, which can move the gradients at and beside Ir. In our tests it moved some heavy elements' by next to nothing, and Bi's in Bi₂Se₃ by over half."], "values": {"sites": {"Ru": {"isomer_shift_mm_per_s": -0.39, "quadrupole_coupling_mm_per_s": 0.96, "Vzz_1e21_V_per_m2": 12.4, "asymmetry": 0, "Vzz_axis": "along c"}}}, "structure": {"cell": {"a": 4.298, "c": 9.763}, "sites": [["Y", "2g", 0, 0.5, 0.2272], ["Ru", "1a", 0, 0, 0], ["Ir", "1b", 0.5, 0.5, 0], ["Ir", "2g", 0, 0.5, 0.628], ["Ga", "1c", 0.5, 0.5, 0.5], ["Ga", "1d", 0, 0, 0.5], ["Ga", "2g", 0, 0.5, 0.8766]], "relaxed_in": "r²SCAN", "starting_structure": "a calculated one from the Alexandria database"}, "ground_state": {"method": "r²SCAN", "program": "dft", "energy_above_hull_meV_per_atom": 44, "magnetic_order": "none"}, "notes_on_the_results": {"notes": ["By Löwdin's projections, Ru's d orbitals hold 7.57 electrons, and dxy + dx²−y² − (dxz + dyz)/2 − dz² is −0.19, with z along the axis of Vzz. These counts move charge from anions to cations, so they compare only between sites with like neighbours, and to about 0.03 electron. A positive imbalance makes Vzz more positive, but uneven p orbitals, which aren't counted, often outweigh it."]}, "run_times": {"this_property": ["r²SCAN single point with electric field gradients (10 atoms, 2,250 k-points): 28 s on 16 vCPUs (AMD EPYC).", "r²SCAN single point with electric field gradients (10 atoms, 1,024 k-points): 52 s on 4 vCPUs (AMD EPYC).", "r²SCAN single point (10 atoms, 486 k-points): 40 s on 4 vCPUs (AMD EPYC).", "Together these used 14 vCPU-minutes."]}}